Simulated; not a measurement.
{"formula": "Mn2Pd3O8", "space_group": "C2/m", "property": "dielectric response", "method": {"name": "r²SCAN+U (U = 1.7 eV on Mn) finite displacements for the vibrations and the Born charges, by forces and Berry phases, and HSE06 perturbation theory for the electronic permittivity, at 0 K, in its magnetic order", "program": "dft", "known_error": "In our tests of this method on magnetic insulators in which HSE06 gave a value, most of them with a U, the electronic permittivity was typically 5% from the measured one (12 crystals, whose mean errors reached 10%), and the static one typically 7% (15, many measured at room temperature, whose mean errors reached 21%)."}, "notes": ["Perturbation theory here doesn't take r²SCAN with spin, so the electronic permittivity is HSE06's, on the same structure.", "The indices and the reflectance, at normal incidence, hold well below the gap and above the vibrations, and the polarisability is by Clausius and Mossotti's relation. A single permittivity is a mean over directions, and the single index and the reflectance follow from the mean electronic permittivity. The principal indices are listed lowest first, and the birefringence is their spread.", "Tensors have x along a and y in the plane of a and b, and a Born tensor is that of the atom at its site's listed position, with a row for each direction of the field. An element's sites are numbered in the structure's order.", "The listed frequencies are harmonic, at Γ and transverse, with each degenerate set given once. Stability away from Γ wasn't calculated.", "The remaining notes are on the crystal's structure and ground state.", "In our tests on oxides of divalent Mn or Ni, the gap in r²SCAN with a U was mostly too narrow, by up to 1.8 eV.", "r²SCAN+U can choose the wrong magnetic order, or give one to a crystal that really has none."], "caution": "Some of these results are doubtful; see the notes after them.", "values": {"static_permittivity": 12.0, "electronic_permittivity": 7.21, "ionic_permittivity": 4.82, "refractive_index": 2.69, "principal_refractive_indices": [2.359, 2.815, 2.855], "birefringence": 0.496, "reflectance_below_the_gap": 0.209, "electronic_polarisability_Å3_per_formula_unit": 24.6, "static_permittivity_tensor": [[10.5, 0, 0.8], [0, 12.0, 0], [0.8, 0, 13.5]], "electronic_permittivity_tensor": [[5.65, 0, -0.46], [0, 7.92, 0], [-0.46, 0, 8.07]], "born_charges_e": [{"site": "Mn", "mean": 2.56, "tensor": [[3.39, 0, 0.28], [0, 1.99, 0], [0.48, 0, 2.29]]}, {"site": "Pd1", "mean": 2.83, "tensor": [[1.74, 0, -1.64], [0, 2.43, 0], [-1.63, 0, 4.31]]}, {"site": "Pd2", "mean": 3.11, "tensor": [[1.13, 0, 0.07], [0, 4.56, 0], [-0.06, 0, 3.64]]}, {"site": "O1", "mean": -1.92, "tensor": [[-0.83, 0, 0.51], [0, -2.65, 0], [0.31, 0, -2.29]]}, {"site": "O2", "mean": -1.5, "tensor": [[-1.21, 0, 0.44], [0, -2.38, 0], [0.7, 0, -0.91]]}, {"site": "O3", "mean": -1.83, "tensor": [[-1.68, -0.49, -0.24], [-0.73, -1.36, 0.32], [-0.31, 0.48, -2.44]]}], "infrared_active_frequencies_cm-1": [162, 166, 171, 227, 231, 271, 336, 338, 410, 490, 501, 515, 527, 537, 540, 548, 574, 622], "permittivity_that_each_adds": [0.67, 0.28, 0.51, 0.66, 0.12, 0.06, 0.0, 0.02, 0.11, 0.34, 0.0, 0.26, 0.51, 0.2, 0.23, 0.45, 0.26, 0.15], "other_optical_frequencies_cm-1": [137, 171, 201, 219, 245, 247, 298, 337, 396, 462, 487, 494, 506, 536, 546, 558, 567, 624], "highest_polar_longitudinal_frequency_cm-1": 657}, "structure": {"cell": {"a": 10.185, "b": 5.988, "c": 5.169, "beta": 104.13}, "sites": [["Mn", "4i", 0.2918, 0, 0.8887], ["Pd", "2a", 0, 0, 0], ["Pd", "4h", 0, 0.2523, 0.5], ["O", "4i", 0.1034, 0, 0.3825], ["O", "4i", 0.3948, 0, 0.6021], ["O", "8j", 0.1186, 0.2267, 0.8742]], "relaxed_in": "r²SCAN+U (U = 1.7 eV on Mn)", "starting_structure": "a calculated one from the Alexandria database"}, "ground_state": {"method": "r²SCAN+U", "program": "dft", "energy_above_hull_meV_per_atom": 116, "magnetic_order": "antiferromagnetic"}, "notes_on_the_results": {"notes": ["Of the 4.82 that the ions add to the mean permittivity, 0.67 comes from the vibration at 162 cm⁻¹ (kinetic energy 53% Mn, 31% Pd and 16% O), 0.66 from that at 227 cm⁻¹ (57% Mn, 32% Pd and 11% O) and 0.51 from that at 527 cm⁻¹ (86% O and 14% Pd). The polar vibrations' mean frequency, weighted by what each adds and taken over inverse squares, is 248 cm⁻¹.", "The lowest optical vibration's kinetic energy is 93% Mn, and the highest one's 94% O.", "Where the gap without exact exchange is narrow or closed, as it is here, HSE06's electronic permittivity can be far off.", "The structure's symmetry forbids piezoelectricity.", "For comparison, the crystal was relaxed again and calculated wholly in PBEsol, with a U of 3.9 eV on Mn. Its volume there is 0.3% smaller. Its gap on the k-mesh is then 1.11 eV. That gives a mean electronic permittivity of 8.89 and a static one of 13.3, with the lowest vibration at 134 cm⁻¹. That relaxation, and any run in PBEsol with phonons or Berry phases, count in this record's times, but not in its values."]}, "run_times": {"this_property": ["r²SCAN+U finite-difference Γ-point phonons with their ground state (13 atoms, 144 k-points, spin-polarised): 9.9 min on 16 vCPUs (Intel Xeon).", "r²SCAN+U single point with Berry-phase polarisation, 24 runs (13 atoms, 7×7×7 k-mesh, spin-polarised): 11 to 80 s each on 16 vCPUs, summing to 18 min.", "HSE06 single point (13 atoms, 60 k-points, spin-polarised): 49 s on 16 vCPUs (Intel Xeon).", "HSE06 DFPT permittivity and Born charges with their ground state (13 atoms, 60 k-points, further k-points of its own for the field's response, spin-polarised): 8.9 min on 32 vCPUs (Intel Xeon).", "PBEsol+U single point (13 atoms, 72 k-points, spin-polarised): 21 s on 4 vCPUs (Intel Xeon).", "PBEsol+U single point (13 atoms, 297 k-points, spin-polarised): 17 s on 16 vCPUs (Intel Xeon).", "PBEsol+U relaxation (13 atoms, 72 k-points, spin-polarised, 6 steps): 18 s on 16 vCPUs (Intel Xeon).", "PBEsol+U single point with band energies, 3 runs (13 atoms, 297 k-points, spin-polarised): from 31 s (bands at 42 k-points) to 40 s (bands at 15 k-points) on 16 vCPUs (Intel Xeon), summing to 1.8 min.", "PBEsol+U DFPT Γ-point phonons, permittivity and Born charges with their ground state (13 atoms, 144 k-points, further k-points of its own for the field's response, spin-polarised): 3.4 min on 16 vCPUs (Intel Xeon).", "Together these used 14 vCPU-hours."]}}